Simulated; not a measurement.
{"formula": "Sr2Cu(AsO4)2", "space_group": "C2/m", "property": "surface energy and band edges", "of": {"face": "(2 0 -1)", "termination": "Sr, with O at 0.71 Å beneath it as cut"}, "method": {"name": "r²SCAN on a slab, with HSE06 for the band edges that are marked so", "program": "dft", "known_error": "Magnets with a gap are untested, and on ten faces of other crystals ionisation energies were on average 0.8 eV too low in r²SCAN and 0.4 eV off in HSE06, and up to 1.7 and 1.1 too low."}, "notes": ["The slab was started in the crystal's magnetic order, and no other was tried at the face.", "The band edges are the crystal's own, and leave out the face's states in the gap.", "The moments are sizes, for each element's outermost atoms, however deep those lie. Each is within a sphere whose radius is about 0.4 of its atom's shortest bond, so a change in that bond at the face changes the value by that alone.", "The cut breaks 15.3 Sr–O (2.45 to 2.76 Å) bonds per nm², for the two new faces together.", "The slab's atoms weren't shaken in DFT, so any distortion that orders the orbitals at the face may have been missed. In our tests with a U on six faces whose ions have a choice of orbitals, shaking lowered two surface energies, by 12 and 23%.", "The slab is bare and stoichiometric. A learned potential (PET-OMat) chose its cut and starting positions, from which r²SCAN relaxed it, with its middle held. A reconstruction may have been missed.", "The remaining notes are on the crystal's structure and ground state.", "r²SCAN can choose the wrong magnetic order, or give one to a crystal that really has none."], "caution": "The crystal's structure or ground state is in some doubt; see the notes after the results.", "values": {"surface_energy_J_per_m2": 0.59, "ionisation_energy_eV": 5.14, "electron_affinity_eV": 3.27, "ionisation_energy_hse06_eV": 6.36, "electron_affinity_hse06_eV": 2.13, "gap_at_face_eV": 1.7, "filled_surface_states_above_valence_top_eV": 0.17, "tensile_surface_stress_averaged_over_directions_N_per_m": -1.0, "outer_atoms_move_out_from_slab_middle_A": {"Sr": -0.46}, "moment_within_spheres_of_topmost_atoms_μB": {"Cu": 0.68}, "their_moment_within_spheres_in_the_crystal_μB": {"Cu": 0.68}}, "structure": {"cell": {"a": 11.817, "b": 5.251, "c": 6.806, "beta": 108.71}, "sites": [["Sr", "4i", 0.3316, 0, 0.2761], ["Cu", "2a", 0, 0, 0], ["As", "4i", 0.3555, 0, 0.7871], ["O", "4i", 0.214, 0, 0.627], ["O", "4i", 0.4518, 0, 0.6553], ["O", "8j", 0.1294, 0.2437, 0.0506]], "relaxed_in": "r²SCAN", "starting_structure": "a calculated one, made by putting other elements into a structure from the Materials Project or the Crystallography Open Database and relaxing it with the learned potential PET-OMat", "slab": {"atoms": 78, "thickness_A": 15.3, "surface_cell": {"a": 7.89, "b": 10.5, "gamma": 109.4}}}, "ground_state": {"method": "r²SCAN", "program": "dft", "energy_above_hull_meV_per_atom": 8, "magnetic_order": "antiferromagnetic"}, "notes_on_the_results": {"notes": ["The remaining notes are on the crystal's structure and ground state.", "Without a U, the gap in r²SCAN of a compound with moments on an open d shell can be several times too narrow."]}, "run_times": {"this_property": ["The learned potential PET-OMat, first guess at the structure, which DFT may not use (26 atoms): 10 s on 4 vCPUs (AMD EPYC).", "The learned potential PET-OMat, screening and relaxations of candidate slabs, 4 runs: from 2.9 min (at most 96 atoms, 1 face) to 14 min (at most 200 atoms, 5 faces) on 16 vCPUs, summing to 25 min.", "r²SCAN relaxation in a fixed cell, 6 runs (6 k-points, spin-polarised, cell with vacuum): from 53 s (52 atoms, 5 steps) to 1.8 min (78 atoms, 5 steps) on 16 vCPUs (AMD EPYC), summing to 8.5 min.", "r²SCAN single point, 12 runs (spin-polarised): from 12 s (26 atoms, 30 k-points) to 1.7 min (78 atoms, 12 k-points, cell with vacuum) on 16 vCPUs (AMD EPYC), summing to 8.3 min.", "r²SCAN single point with band energies, 4 runs (spin-polarised): from 12 s (26 atoms, 18 k-points, bands at 1 k-point) to 3.1 min (78 atoms, 9 k-points, bands at 17 k-points, cell with vacuum) on 16 vCPUs (AMD EPYC), summing to 8.3 min.", "HSE06 single point with band energies (26 atoms, 18 k-points, bands at 4 k-points, spin-polarised): 50 s on 16 vCPUs (AMD EPYC).", "HSE06 single point, 3 runs (52 atoms, 4 k-points, spin-polarised, cell with vacuum): 1.9 to 3.0 min each on 16 vCPUs (AMD EPYC), summing to 6.8 min.", "Together these used 15 vCPU-hours.", "These runs were for 3 cuts of its faces together."]}}